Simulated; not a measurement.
{"material": "PtSTe on ZrS₂", "family": "stacked monolayers of transition-metal dichalcogenides", "design": {"first": "ZrS2", "second": "PtSTe"}, "what": "The band offsets of one monolayer on another. The barrier for an electron is the second sheet's conduction edge less the first's, and for a hole the first's valence edge less the second's. Where a sheet's two faces are of different elements, the one named last faces the other sheet. A polar sheet's free structure may be given either way up. No sheet's stability was tested. Structures are Cartesian, in Å.", "method": "Each free sheet is relaxed in r²SCAN+rVV10 within its structure type, after a rough relaxation in PBEsol. Its band edges against the vacuum are HSE06's, with r²SCAN's shift by spin–orbit coupling. A slightly strained common cell, relaxed in r²SCAN+rVV10, adds the dipole that joining makes. It stands for a twisted or incommensurate stack, on which the spacing and binding depend. The sheets' mixing of states and screening of each other are left out, as are excitons, and an alloy is one ordered cell. All is in VASP, without spin polarisation.", "check_against_measurements": {"summary": "Five measured barriers for electrons, all between dichalcogenides of Mo, W or Pt, were missed by 0.07 eV on average, and the difference between two that share a sheet by 0.13 eV, against 0.29 for predicting no change. Three are differences of excitons' energies that neglect their binding, so are probably too small (Baranowski 2017, Catanzaro 2023, Zhao 2024), one is converted from a valence offset (Li 2021, with Goryca 2019's gaps), and the only one from tunnelling spectra was missed by 0.26 eV (Zhang 2025). No polar sheet, no sheet of Zr, Hf or Pd, and no gap or binding energy was checked.", "properties": {"barrier for electrons": {"bar": "missed, with only five measured junctions and four independent changes, where it asks for six of each (their error in a change was 0.13 eV, against 0.29 for predicting none)", "least_change_taken_as_resolved": "0.3 eV"}}, "failed": {"barrier for holes": "an error in a change of 1.12 eV, against a bar of 0.35 and 1.07 for predicting no change, mostly through three doubtful measurements among nine"}}, "caution": "Some of these results are doubtful; see the notes after them.", "first": {"name": "ZrS2", "formula": "ZrS2", "structure_type": "octahedra, like CdI₂", "edges_against_the_facing_vacuum_eV": {"r2SCAN": {"valence": -6.782, "conduction": -5.244}, "HSE06": {"valence": -7.099, "conduction": -5.074}, "HSE06_with_spin_orbit_shift": {"valence": -7.056, "conduction": -5.076}}, "edges_in_this_cell's_zone": ["Γ", "M"], "gap_eV": 1.981, "least_direct_gap_eV": 2.562, "vacuum_rise_from_far_to_facing_side_eV": -0.0, "before_relaxing": {"symbols": ["S", "Zr", "S"], "cell": [[3.6751, 0.0, 0.0], [-1.83755, 3.18273, 0.0], [0.0, 0.0, 16.900193]], "positions": [[-0.0, 2.12182, 7.0], [0.0, 0.0, 8.450097], [1.83755, 1.06091, 9.900193]]}, "relaxed": {"symbols": ["S", "Zr", "S"], "cell": [[3.678316, 0.0, 0.0], [-1.839158, 3.185515, 0.0], [0.0, 0.0, 16.88292]], "positions": [[-0.0, 2.123677, 7.0], [-0.0, 0.0, 8.44146], [1.839158, 1.061838, 9.88292]]}}, "second": {"name": "PtSTe", "formula": "PtTeS", "structure_type": "octahedra, like CdI₂", "edges_against_the_facing_vacuum_eV": {"r2SCAN": {"valence": -4.989, "conduction": -3.911}, "HSE06": {"valence": -5.158, "conduction": -3.717}, "HSE06_with_spin_orbit_shift": {"valence": -4.976, "conduction": -3.746}}, "edges_in_this_cell's_zone": ["Γ", "K"], "gap_eV": 1.23, "least_direct_gap_eV": 1.786, "vacuum_rise_from_far_to_facing_side_eV": -1.621, "before_relaxing": {"symbols": ["S", "Pt", "Te"], "cell": [[3.4463, 0.0, 0.0], [-1.72315, 2.984583, 0.0], [0.0, 0.0, 17.243592]], "positions": [[-0.0, 1.989722, 7.0], [0.0, 0.0, 8.359818], [1.72315, 0.994861, 10.243592]]}, "relaxed": {"symbols": ["S", "Pt", "Te"], "cell": [[3.755893, 0.0, 0.0], [-1.877947, 3.252699, 0.0], [0.0, 0.0, 16.6527]], "positions": [[-0.0, 2.168466, 7.0], [-0.0, 0.0, 8.208981], [1.877947, 1.084233, 9.6527]]}}, "alignment": "type II or III, which this method doesn't settle. In the free sheets the conduction edge of ZrS₂ is 0.10 eV below the valence edge of PtSTe, and with the dipole it is 0.26 eV above", "barriers_from_first_into_second_eV": {"electron": 0.974, "hole": -1.725}, "stack": {"principal_strains": [[0.0106, 0.0106], [-0.0103, -0.0103]], "spacing_A": 3.538, "rigid_binding_meV_per_A2": 14.88, "rise_of_second_sheet_by_the_dipole_eV": -0.356, "before_relaxing": {"symbols": ["S", "Zr", "S", "S", "Zr", "S", "S", "Zr", "S", "S", "Zr", "S", "S", "Zr", "S", "S", "Zr", "S", "S", "Zr", "S", "S", "Pt", "Te", "S", "Pt", "Te", "S", "Pt", "Te", "S", "Pt", "Te", "S", "Pt", "Te", "S", "Pt", "Te", "S", "Pt", "Te"], "cell": [[9.835069, 0.0, 0.0], [-4.917534, 8.517421, 0.0], [0.0, 0.0, 23.02762]], "positions": [[4.215029, 0.811183, 7.0], [6.322544, 1.216774, 8.44146], [4.917535, 2.83914, 9.88292], [3.512524, 4.461506, 7.0], [5.62004, 4.867097, 8.44146], [4.21503, 6.489463, 9.88292], [0.702505, 2.027957, 7.0], [2.81002, 2.433549, 8.44146], [1.40501, 4.055915, 9.88292], [2.81002, 8.111829, 7.0], [0.0, 0.0, 8.44146], [8.43006, 1.622366, 9.88292], [-0.0, 5.67828, 7.0], [2.107515, 6.083872, 8.44146], [0.702505, 7.706238, 9.88292], [7.025049, 3.244732, 7.0], [-0.702505, 3.650323, 8.44146], [-2.107514, 5.272689, 9.88292], [-3.512525, 6.895055, 7.0], [-1.40501, 7.300646, 8.44146], [2.107515, 0.405592, 9.88292], [5.930039, 0.981183, 16.02762], [7.335049, 2.603549, 14.818639], [5.227534, 3.009141, 13.37492], [3.12002, 3.414732, 16.02762], [4.52503, 5.037097, 14.818639], [2.417514, 5.442689, 13.37492], [-2.50002, 8.281829, 16.02762], [3.822525, 1.386774, 14.818639], [1.715009, 1.792366, 13.37492], [0.31, 5.848281, 16.02762], [1.71501, 7.470646, 14.818639], [-0.392505, 7.876238, 13.37492], [-0.392505, 2.197957, 16.02762], [1.012505, 3.820323, 14.818639], [-1.09501, 4.225915, 13.37492], [3.822525, 7.065055, 16.02762], [0.31, 0.17, 14.818639], [8.037554, 0.575592, 13.37492], [6.632544, 4.631506, 16.02762], [-1.797515, 6.253872, 14.818639], [5.930039, 6.659464, 13.37492]]}, "relaxed": {"symbols": ["S", "Zr", "S", "S", "Zr", "S", "S", "Zr", "S", "S", "Zr", "S", "S", "Zr", "S", "S", "Zr", "S", "S", "Zr", "S", "S", "Pt", "Te", "S", "Pt", "Te", "S", "Pt", "Te", "S", "Pt", "Te", "S", "Pt", "Te", "S", "Pt", "Te", "S", "Pt", "Te"], "cell": [[9.835069, 0.0, 0.0], [-4.917534, 8.517421, 0.0], [0.0, 0.0, 23.088056]], "positions": [[4.211875, 0.80946, 7.00131], [6.322639, 1.216473, 8.419748], [4.914952, 2.83751, 9.838144], [3.512112, 4.464897, 7.001459], [5.6202, 4.867818, 8.420747], [4.213553, 6.49035, 9.856731], [0.706062, 2.026831, 7.000679], [2.810006, 2.433913, 8.420492], [1.403339, 4.052576, 9.856989], [2.810975, 8.11477, 7.000666], [0.000176, -0.000401, 8.418445], [8.43204, 1.627162, 9.8502], [3.6e-05, 5.676883, 7.001202], [2.106736, 6.084847, 8.421482], [0.709209, 7.706682, 9.850268], [7.026952, 3.243584, 7.001551], [-0.7008, 3.649721, 8.42119], [-2.111708, 5.276655, 9.854704], [-3.515606, 6.893227, 7.0], [-1.40651, 7.299673, 8.421556], [2.10832, 0.400201, 9.854782], [5.929251, 0.981382, 16.084781], [7.33716, 2.602817, 14.862042], [5.230154, 3.010879, 13.400227], [3.121334, 3.415396, 16.085972], [4.525881, 5.040146, 14.86038], [2.416459, 5.44326, 13.385687], [-2.501067, 8.280707, 16.084877], [3.820705, 1.387524, 14.862314], [1.713139, 1.797895, 13.386934], [0.308859, 5.847628, 16.088056], [1.714013, 7.468442, 14.861741], [-0.396779, 7.876243, 13.39109], [-0.390578, 2.197861, 16.087136], [1.013298, 3.820638, 14.862772], [-1.090545, 4.223519, 13.387551], [3.822163, 7.066385, 16.083836], [0.310087, 0.169782, 14.858162], [8.034702, 0.570605, 13.390482], [6.632024, 4.631634, 16.085706], [-1.797561, 6.253168, 14.860731], [5.93343, 6.65967, 13.384378]]}}, "notes_on_the_results": {"warnings": ["Whatever its alignment is said to be, the junction has next to no gap, by HSE06's or r²SCAN's edges or at the k-points of the strained stack. Electrons can then cross between the sheets, which the stack's coarse k-mesh counts badly, so the dipole, the barriers and the type of alignment are unreliable."]}, "run_times": ["r²SCAN+rVV10 relaxation of a free sheet in VASP, on 9×9 k-points (3 atoms): 298 s on 16 vCPUs (Intel Xeon).", "r²SCAN and HSE06 bands of a free sheet in VASP, on 12×12 k-points, 2 runs (3 atoms): 104 to 122 s each on 16 vCPUs (AMD EPYC, Intel Xeon).", "r²SCAN bands of a free sheet with spin–orbit coupling in VASP, on 24×24 k-points, 2 runs (3 atoms): 201 to 206 s each on 16 vCPUs (AMD EPYC, Intel Xeon).", "r²SCAN+rVV10 relaxation of a free sheet in VASP, on 8×8 k-points (3 atoms): 341 s on 16 vCPUs (Intel Xeon).", "r²SCAN+rVV10 search for the stack's spacing in VASP, on 3×3 k-points (42 atoms): 1,773 s on 16 vCPUs (AMD EPYC).", "r²SCAN+rVV10 relaxation of the stack in VASP, on 3×3 k-points (42 atoms): 1,103 s on 16 vCPUs (AMD EPYC).", "r²SCAN+rVV10 energy and dipole of the stack in VASP, on 3×3 k-points (42 atoms): 748 s on 16 vCPUs (AMD EPYC).", "r²SCAN+rVV10 energy and dipole of the stack's lower sheet in VASP, on 3×3 k-points (21 atoms): 386 s on 16 vCPUs (AMD EPYC).", "r²SCAN+rVV10 energy and dipole of the stack's upper sheet in VASP, on 3×3 k-points (21 atoms): 367 s on 16 vCPUs (AMD EPYC)."]}